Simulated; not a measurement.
{"formula": "Ag6Mo10O33", "space_group": "P-1", "property": "point defect", "of": {"defect": "interstitial H"}, "method": {"name": "DD-RSH-CAM supercell at one k-point, with the atoms held where r²SCAN left them after a search in PBEsol, and corrected for its size", "program": "VASP 6.6.1, with our DFT code for the band gap and the permittivities, and pydefect 0.10.1 for the correction"}, "notes": ["Charges from +1 to −1 were calculated, in a supercell of 98 atoms whose images lie 9.5 Å apart. There, at one mean-value k-point, away from Γ, VASP relaxed 13 defect structures with PBEsol, and then, with r²SCAN, the best at each charge that the defect held. A relaxation stops, often at its first step in the second functional, once it is predicted to gain under 4 meV more in the first or 8 meV in the second, and that gain is counted. One that runs out of steps may have up to 50 meV left. The size correction (after Kumagai and Oba) uses a static permittivity of 12 to 30 by axis.", "VASP then ran DD-RSH-CAM on three of the defect's structures and on the perfect cell, with the atoms held. Those are the states that were stable in r²SCAN or might become so, and the hybrid hasn't tested any other charge. The valence-band top is the perfect cell's highest level, moved by r²SCAN's step from its k-point to the true top, and the gap of 4.2 eV is DD-RSH-CAM's by our DFT code. DD-RSH-CAM's share of exact exchange falls from 100% at short range to 20% at long range, which is the inverse of the crystal's electronic permittivity, and is half way between at 0.4 Å. Where a band edge is made of d levels whose shell isn't full, DD-RSH-CAM's gap can be far too wide: by 1 to 3 eV in the monoxides from MnO to NiO (Liu et al., 2020, J. Phys.: Condens. Matter 32, 015502). In our tests it is 0.7 eV too wide in TiO₂, whose shell is empty, and in LiCoO₂, whose cobalt has no moment, it is 6.5 eV where HSE06 gives 4.2.", "Only its likeliest places were calculated, so a lower one may have been missed. Only the nearest neighbours are listed, so longer bonds may be left out.", "The remaining notes are on the crystal's structure and ground state.", "r²SCAN puts Cu's and Ag's filled d levels too high, so such a compound's gap is typically 0.8 to 1.5 eV too narrow, and can close."], "caution": "Some of these results are doubtful; see the notes after them.", "structure": {"cell": {"a": 7.527, "b": 8.18, "c": 11.269, "alpha": 83.68, "beta": 77.36, "gamma": 74.75}, "sites": [["Ag", "2i", 0.1606, 0.478, 0.2098], ["Ag", "2i", 0.347, 0.0146, 0.2474], ["Ag", "2i", 0.494, 0.4472, 0.7621], ["Mo", "2i", 0.0678, 0.7647, 0.5074], ["Mo", "2i", 0.1505, 0.2041, 0.97], ["Mo", "2i", 0.182, -0.0007, 0.6842], ["Mo", "2i", 0.2904, 0.797, 0.9836], ["Mo", "2i", 0.4348, 0.2281, 0.4922], ["O", "1a", 0, 0, 0], ["O", "2i", 0.0302, 0.0115, 0.3764], ["O", "2i", 0.0373, 0.6201, 0.6264], ["O", "2i", 0.0993, 0.1713, 0.7742], ["O", "2i", 0.1054, 0.6686, 0.0218], ["O", "2i", 0.1787, 0.2122, 0.1181], ["O", "2i", 0.1778, 0.6512, 0.3814], ["O", "2i", 0.1864, 0.1756, 0.5188], ["O", "2i", 0.215, 0.8273, 0.7879], ["O", "2i", 0.2574, 0.3539, 0.8887], ["O", "2i", 0.2937, 0.8242, 0.5303], ["O", "2i", 0.327, 0.8006, 0.1301], ["O", "2i", 0.3484, 0.0065, 0.9208], ["O", "2i", 0.3915, 0.3826, 0.5917], ["O", "2i", 0.4049, 0.3306, 0.3531], ["O", "2i", 0.4432, 0.0148, 0.6216], ["O", "2i", 0.4839, 0.6509, 0.9147]], "relaxed_in": "r²SCAN", "starting_structure": "a calculated one from the Materials Project"}, "values": {"host_band_gap_eV": 4.25, "stable_charges": [1, 0], "further_charges_may_be_stable": true, "transition_levels": [{"charges": "+1/0", "above_valence_band_eV": 2.6, "below_conduction_band_eV": 1.65}]}, "ground_state": {"method": "r²SCAN", "program": "our DFT code", "energy_above_hull_meV_per_atom": 15, "magnetic_order": "none"}, "notes_on_the_results": {"notes": ["As the Fermi level rises through the gap, the defect's charge goes from +1 to 0. (+1/0) lies 2.60 eV above the valence-band top and 1.65 eV below the conduction-band bottom. No negative state was found to be stable in the gap (but no starting structure put a second electron into the first one's distortion).", "Counting from the valence-band top, the study from r²SCAN's energies, in HSE06's gap of 3.1 eV, has (+1/0) at 2.03 eV. That puts (+1/0) 1.09 eV below HSE06's conduction-band bottom. That study's energy at a charge of 0 isn't plain r²SCAN's, whose self-interaction tends to spread a carrier. The trapped electron's energy is taken from its orbital, as calculated in the same structure without that carrier.", "At a charge of +1, it has 1 O at 1.05 Å. At a charge of 0, with one unpaired electron and 81% of the atoms' spin on one Mo, it has 1 O at 0.99 Å.", "At a charge of 0, DD-RSH-CAM leaves a force of 1.9 eV/Å, net of any in the perfect cell, on an atom, so that state might gain up to some tenths of an eV by relaxing. With self-interaction taken out, the study in r²SCAN traps an electron 1.09 eV from the conduction-band bottom, at a charge of 0. Methods can differ by half an eV or more on such a carrier, even on one structure."], "on_the_method": {"known_error": "This sort of defect wasn't checked systematically, but donors' levels deeper than 0.1 eV were 0.4 eV from measured ones on average, and anion vacancies' 0.2 eV."}}, "run_times": {"this_property": ["Our DFT code, r²SCAN DFPT permittivity and Born charges with their ground state (49 atoms, 32 k-points, further k-points of its own for the field's response): 2.2 min on 16 vCPUs (AMD EPYC).", "Our DFT code, RPA@r²SCAN dielectric matrix at one q-point with its ground state (49 atoms, 1 k-point, 2,721 empty bands, 100 eV screening cutoff): 2.1 min on 16 vCPUs (AMD EPYC).", "Our DFT code, DD-RSH-CAM single point (49 atoms, 18 k-points): 5.4 min on 32 vCPUs (AMD EPYC).", "Our DFT code, DD-RSH-CAM's screened stand-in single point with band energies (49 atoms, 18 k-points, bands at 4 k-points): 10 min on 32 vCPUs (AMD EPYC).", "Our DFT code, r²SCAN single point (49 atoms, 18 k-points): 11 s on 16 vCPUs (AMD EPYC).", "Our DFT code, HSE06 single point with band energies (49 atoms, 18 k-points, bands at 4 k-points): 8.1 min on 32 vCPUs (AMD EPYC).", "Our DFT code, r²SCAN single point with band energies (49 atoms, 32 k-points, bands at 4 k-points): 18 s on 16 vCPUs (AMD EPYC).", "Our DFT code, r²SCAN DFPT Γ-point phonons, permittivity and Born charges with their ground state (49 atoms, 32 k-points, further k-points of its own for the field's response): 8.8 min on 16 vCPUs (AMD EPYC).", "Our DFT code, r²SCAN DFPT Γ-point phonons with their ground state (49 atoms, 96 k-points): 34 min on 16 vCPUs (AMD EPYC).", "pydefect, finite-size charge corrections, 20 runs: 2 to 6 s each on 4 vCPUs, summing to 70 s.", "Its runs, timed or not, include those on the perfect crystal, and the semilocal search for the defect's structures."]}}